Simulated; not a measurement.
{"formula": "MgHg2CdTe4", "space_group": "I-42m", "property": "point defect", "of": {"defect": "Hg vacancy"}, "method": {"name": "HSE06 supercell at one k-point, with the atoms held where r²SCAN+rVV10 left them after a search in PBEsol, and corrected for its size", "program": "VASP 6.6.1, with our DFT code for the band gap and the permittivities, and pydefect 0.10.1 for the correction", "known_error": "This sort of defect wasn't checked systematically, but donors' levels deeper than 0.1 eV were 0.3 eV from measured ones on average, and anion vacancies' 0.5 eV."}, "notes": ["Charges from +4 to −2 were calculated, in a supercell of 48 atoms whose images lie 12.2 Å apart. There, at one mean-value k-point, away from Γ, VASP relaxed 26 defect structures with PBEsol, and then, with r²SCAN+rVV10, the best at each charge that the defect held. A relaxation stops, often at its first step in the second functional, once it is predicted to gain under 4 meV more in the first or 8 meV in the second, and that gain is counted. One that runs out of steps may have up to 50 meV left. The size correction (after Kumagai and Oba) uses a static permittivity of 13.0 to 15.5 by axis.", "The remaining notes are on the crystal's structure and ground state.", "The ground state's two gaps alone don't show whether spin–orbit coupling has inverted the bands.", "Without spin–orbit coupling, a narrow gap in r²SCAN+rVV10 of a compound of Sb, Te, Hg or Tl can be too wide as well as too narrow.", "With spin–orbit coupling a gap in r²SCAN+rVV10 is usually too narrow, unless the bands are inverted, so it needn't be nearer the real one than the gap without."], "caution": "Some of these results are doubtful; see the notes after them.", "values": {"host_band_gap_eV": 1.11, "stable_charges": [2, 0, -2], "transition_levels": [{"charges": "+2/0", "above_valence_band_eV": 0.13, "below_conduction_band_eV": 0.98}, {"charges": "0/-2", "above_valence_band_eV": 0.56, "below_conduction_band_eV": 0.56}]}, "structure": {"cell": {"a": 6.513, "c": 12.954}, "sites": [["Mg", "2a", 0, 0, 0], ["Hg", "4d", 0, 0.5, 0.25], ["Cd", "2b", 0, 0, 0.5], ["Te", "8i", 0.2475, 0.2475, 0.1231]], "relaxed_in": "r²SCAN+rVV10", "starting_structure": "a calculated one from the Alexandria database"}, "ground_state": {"method": "r²SCAN+rVV10", "program": "our DFT code", "energy_above_hull_meV_per_atom": 11, "magnetic_order": "none"}, "notes_on_the_results": {"notes": ["VASP then ran HSE06 on five of the defect's structures and on the perfect cell, with the atoms held. Those are the states that were stable in r²SCAN or might become so. The valence-band top is the perfect cell's highest level, moved by r²SCAN's step from its k-point to the true top, and the gap of 1.1 eV is HSE06's by our DFT code. These values leave out spin–orbit coupling, which narrows the ground state's gap by 0.24 eV.", "A hybrid can put a charge's structures and spins in another order than r²SCAN+rVV10 does, and tends to favour bonds between anions. So any other one that r²SCAN+rVV10 had relaxed was to be repeated too, if by r²SCAN+rVV10's differences of energy it would come within 0.2 eV of being stable in HSE06, within 0.5 eV at a charge that HSE06 hadn't yet run, or within 0.8 eV where it has more such bonds than r²SCAN+rVV10's choice. That added three runs, at a charge of +4, +2 and 0. For the charge of +2, a state with one more such bond lies 0.07 eV below the first one that HSE06 ran, and takes its place. r²SCAN+rVV10 had put it 0.07 eV above its own choice. For the charge of 0, another structure lies 0.05 eV below the first one that HSE06 ran, and takes its place. r²SCAN+rVV10 had put it about as low as its own choice.", "As the Fermi level rises through the gap, the defect's charge goes from +2 to 0, then −2. (+2/0) lies 0.13 eV above the valence-band top and 0.98 eV below the conduction-band bottom. It takes more than one electron at once (negative U), and there the charge +1 lies 0.93 eV higher. (0/−2) lies 0.56 eV above the valence-band top and 0.56 eV below the conduction-band bottom. It takes more than one electron at once (negative U), and there the charge −1 lies 0.45 eV higher by a hydrogen-like estimate.", "Counting from the valence-band top, the study from r²SCAN+rVV10's energies, in the same gap, has (+2/0) at 0.01 eV; (0/−2) at 0.39 eV.", "At a charge of −2, its 4 nearest Te (at first 2.83 Å away) move about 0.3 Å inwards. At a charge of 0, its 4 nearest Te (at first 2.83 Å away) move by 0.3 to 0.7 Å inwards, and two Te have formed a bond of 2.84 Å. At a charge of +2, one Te atom nearby moves 3.5 Å, into the empty site, and then has 3 Te at 2.92 to 2.95 Å.", "At a charge of 0 or above, the vacancy's holes can bond the anions around it in many ways. So further starting structures brought those anions together, or moved one towards the empty site. The most promising new structures, if any, were also relaxed in r²SCAN+rVV10, and count where it finds them clearly lower. A still lower one isn't ruled out. That near the valence-band top, and at so high a charge, (+2/0) may not lie in the gap at all, given the error of the correction for the cell's size.", "At a charge of +2 it has in effect become Te on Hg's site beside a vacancy of Te. No barrier to that change was calculated, so a plain vacancy may persist, with other levels. Only the nearest neighbours are listed, so longer bonds may be left out."]}, "run_times": {"this_property": ["Our DFT code, r²SCAN single point, 2 runs (8 atoms): 9 s (32 k-points) and 15 s (147 k-points) on 4 vCPUs (AMD EPYC).", "Our DFT code, r²SCAN single point with band energies, 3 runs (8 atoms, 75 k-points): from 11 s (bands at 3 k-points) to 27 s (bands at 61 k-points) on 4 vCPUs (AMD EPYC), summing to 50 s.", "Our DFT code, HSE06 single point (8 atoms, 75 k-points): 44 s on 16 vCPUs (AMD EPYC).", "Our DFT code, r²SCAN DFPT Γ-point phonons, permittivity and Born charges with their ground state (8 atoms, 147 k-points, further k-points of its own for the field's response): 89 s on 16 vCPUs (AMD EPYC).", "pydefect, finite-size charge corrections, 31 runs: 2 to 4 s each on 4 vCPUs, summing to 85 s.", "Its runs, timed or not, include those on the perfect crystal, and the semilocal search for the defect's structures."]}}